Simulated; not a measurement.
{"formula": "Cs2Rb3H5", "space_group": "C2/m", "property": "refractive index and optical absorption", "method": {"name": "r²SCAN+rVV10 by independent particles, moved to HSE06's gap, without excitons, local fields, phonons or spin–orbit coupling", "program": "dft", "known_error": "In our tests on 54 crystals with direct gaps over 1.2 eV, it missed the refractive index measured below the gap by 3% on average, while Abbe numbers were about a quarter too high, and absorption near the edge was often only half the measured."}, "notes": ["The onsets share the error of HSE06's gap. In our tests on 150 semiconductors to which it gave 1 to 4 eV, HSE06 missed the measured gap by 0.3 eV on average, and was up to about 1 eV too narrow in ionic ones.", "Coordinates of k are in the reciprocal axes of the conventional cell.", "The remaining notes are on the crystal's structure and ground state.", "The gap in r²SCAN+rVV10 is typically 20 to 30% too narrow, by our tests."], "values": {"refractive_index_at_long_wavelengths": 1.65, "electronic_permittivity": 2.74, "refractive_index_at_589_nm": 1.71, "refractive_index_at_589_nm_by_polarisation": {"at 54° from c": 1.7, "at 18° from a": 1.71, "along b": 1.71}, "birefringence_at_long_wavelengths": 0.011, "birefringence_at_589_nm": 0.013, "abbe_number": 16, "onset_of_direct_absorption_at_1_per_μm_eV": 3.68, "onset_above_band_gap_eV": 0.03, "onset_of_direct_absorption_at_10_per_μm_eV": 4.21, "direct_absorption_at_589_nm_per_μm": 0, "efficiency_of_an_ideal_solar_cell_0.5_μm_thick_by_direct_absorption_percent": 0.6}, "structure": {"cell": {"a": 15.193, "b": 4.232, "c": 10.94, "beta": 125.78}, "sites": [["Cs", "4i", 0.1761, 0, 0.7713], ["Rb", "2a", 0, 0, 0], ["Rb", "4i", 0.3877, 0, 0.6233], ["H", "2d", 0, 0.5, 0.5], ["H", "4i", 0.2004, 0, 0.3089], ["H", "4i", 0.4059, 0, 0.0871]], "relaxed_in": "r²SCAN+rVV10", "starting_structure": "a calculated one from the Alexandria database"}, "ground_state": {"method": "r²SCAN+rVV10", "program": "dft", "energy_above_hull_meV_per_atom": 27, "magnetic_order": "none"}, "notes_on_the_results": {"notes": ["Every transition is moved up by 0.66 eV, which makes the least direct gap 3.65 eV, as in HSE06. That is also its band gap.", "The transition across r²SCAN+rVV10's least direct gap, at the zone-boundary point k = (1, 0, −0.5), is allowed: its Kane energy 2|p|²/m is 1.35 eV, as a mean over polarisations.", "Some polarisation reaches 1 per μm at 3.66 eV, and at 4.16 eV all of them do, a spread of 0.51 eV. The first polarisation lies at 9° from c and the last along b, 90° apart.", "Up to 11 eV, the mean ε₂, smoothed by 0.1 eV, has peaks of 2.6 at 4.8 eV, 2.4 at 6.4 eV and 1.1 at 9.1 eV."]}, "run_times": {"this_property": ["HSE06 single point with band energies (10 atoms, 54 k-points, bands at 4 k-points): 14 s on 16 vCPUs (Intel Xeon).", "r²SCAN+rVV10 single point with independent-particle optics (10 atoms, 81 k-points, 76 bands, k·p interpolation between the k-points): 39 s on 4 vCPUs (Intel Xeon).", "r²SCAN+rVV10 single point with independent-particle optics (10 atoms, 81 k-points, 1 k-point for the optics, 22 empty bands): 39 s on 4 vCPUs (Intel Xeon).", "Together these used 8.9 vCPU-minutes."]}}